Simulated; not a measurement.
{"formula": "KZn2(BO3)Cl2", "space_group": "R32", "property": "point defect", "of": {"defect": "Zn vacancy"}, "method": {"name": "DD-RSH-CAM supercell at one k-point, with the atoms held where r²SCAN left them after a search in PBEsol, and corrected for its size", "program": "VASP 6.6.1, with our DFT code for the band gap and the permittivities, and pydefect 0.10.1 for the correction"}, "notes": ["Charges from +2 to −2 were calculated, in a supercell of 54 atoms whose images lie 9.9 Å apart. There, at one mean-value k-point, away from Γ, VASP relaxed 33 defect structures with PBEsol, and then, with r²SCAN, the best at each charge that the defect held. A relaxation stops, often at its first step in the second functional, once it is predicted to gain under 4 meV more in the first or 8 meV in the second, and that gain is counted. One that runs out of steps may have up to 50 meV left. The size correction (after Kumagai and Oba) uses a static permittivity of 4.6 to 5.6 by axis.", "VASP then ran DD-RSH-CAM on four of the defect's structures and on the perfect cell, with the atoms held. Those are the states that were stable in r²SCAN or might become so, and the hybrid hasn't tested any other charge. The valence-band top is the perfect cell's highest level, moved by r²SCAN's step from its k-point to the true top, and the gap of 8.7 eV is DD-RSH-CAM's by our DFT code. DD-RSH-CAM's share of exact exchange falls from 100% at short range to 42% at long range, which is the inverse of the crystal's electronic permittivity, and is half way between at 0.4 Å.", "Only the nearest neighbours are listed, so longer bonds may be left out.", "In our tests on nine oxides of Zn, Cd or main-group metals, DD-RSH-CAM's gap was always wider than the measured one, by 0.7 eV on average. So this gap may be too wide, and levels may lie nearer one edge or both than is given.", "The remaining notes are on the crystal's structure and ground state.", "The gap in r²SCAN is typically 20 to 30% too narrow, by our tests."], "caution": "Some of these results are doubtful; see the notes after them.", "values": {"host_band_gap_eV": 8.68, "stable_charges": [0, -2], "further_charges_may_be_stable": true, "transition_levels": [{"charges": "0/-2", "above_valence_band_eV": 4.34, "below_conduction_band_eV": 4.34}]}, "structure": {"cell": {"a": 4.948, "c": 26.383}, "sites": [["K", "3a", 0, 0, 0], ["Zn", "6c", 0, 0, 0.1944], ["B", "3b", 0, 0, 0.5], ["O", "9e", 0.2774, 0, 0.5], ["Cl", "6c", 0, 0, 0.2798]], "relaxed_in": "r²SCAN", "starting_structure": "a calculated one from the Materials Project"}, "ground_state": {"method": "r²SCAN", "program": "our DFT code", "energy_above_hull_meV_per_atom": 0, "magnetic_order": "none"}, "notes_on_the_results": {"notes": ["As the Fermi level rises through the gap, the defect's charge goes from 0 to −2. (0/−2) lies 4.34 eV above the valence-band top and 4.34 eV below the conduction-band bottom. It takes more than one electron at once (negative U), and there the charge −1 lies 0.38 eV higher. No positive state was found to be stable in the gap.", "Counting from the valence-band top, the study from r²SCAN's energies, in HSE06's gap of 5.6 eV, has (0/−1) unsettled at 1.40 eV; (−1/−2) at 2.69 eV. That puts (−1/−2) 2.90 eV below HSE06's conduction-band bottom. That study's energy at a charge of −1 isn't plain r²SCAN's, whose self-interaction tends to spread a carrier. The trapped hole's energy is taken from its orbital, as calculated in the same structure without that carrier.", "At a charge of −2, one K atom nearby moves 1.6 Å towards the site, and then has 3 O at 2.77 to 2.81 Å and 3 Cl at 3.21 to 3.26 Å. At a charge of 0, one Cl atom nearby moves 1.4 Å, and then has 1 O at 1.68 Å.", "At a charge of 0, DD-RSH-CAM leaves a force of 1.8 eV/Å, net of any in the perfect cell, on an atom, so that state might gain up to some tenths of an eV by relaxing. With self-interaction taken out, the study in r²SCAN traps a hole 2.69 eV from the valence-band top, at a charge of −1. Methods can differ by half an eV or more on such a carrier, even on one structure.", "At a charge of 0 or above, the vacancy's holes can bond the anions around it in many ways. So further starting structures brought those anions together, or moved one towards the empty site. The most promising new structures, if any, were also relaxed in r²SCAN, and count where it finds them clearly lower. A still lower one isn't ruled out. At a charge of +1, r²SCAN's own state would be stable. It is left out, since this method can't put a further hole's energy on the same footing as the trapped first one's, so the defect may well turn positive."], "on_the_method": {"known_error": "This sort of defect wasn't checked systematically, but donors' levels deeper than 0.1 eV were 0.4 eV from measured ones on average, and anion vacancies' 0.2 eV."}}, "run_times": {"this_property": ["Our DFT code, r²SCAN DFPT permittivity and Born charges with their ground state (9 atoms, 50 k-points, further k-points of its own for the field's response): 7 s on 16 vCPUs (AMD EPYC).", "Our DFT code, RPA@r²SCAN dielectric matrix at one q-point with its ground state (9 atoms, 4 k-points, 778 empty bands, 150 eV screening cutoff): 8 s on 16 vCPUs (AMD EPYC).", "Our DFT code, DD-RSH-CAM single point (9 atoms, 32 k-points): 33 s on 16 vCPUs (Intel Xeon).", "Our DFT code, DD-RSH-CAM's screened stand-in single point with band energies (9 atoms, 32 k-points, bands at 1 k-point): 23 s on 16 vCPUs (AMD EPYC).", "Our DFT code, r²SCAN single point (9 atoms, 50 k-points): 5 s on 4 vCPUs (AMD EPYC).", "Our DFT code, HSE06 single point with band energies (9 atoms, 32 k-points, bands at 1 k-point): 23 s on 16 vCPUs (AMD EPYC).", "Our DFT code, r²SCAN single point with band energies (9 atoms, 108 k-points, bands at 4 k-points): 5 s on 4 vCPUs (AMD EPYC).", "Our DFT code, r²SCAN DFPT Γ-point phonons, permittivity and Born charges with their ground state (9 atoms, 50 k-points, further k-points of its own for the field's response): 16 s on 16 vCPUs (AMD EPYC).", "pydefect, finite-size charge corrections, 39 runs: 2 to 5 s each on 4 vCPUs, summing to 93 s.", "Its runs, timed or not, include those on the perfect crystal, and the semilocal search for the defect's structures."]}}